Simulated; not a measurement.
{"formula": "Cu4Au5Ge", "space_group": "P4/mmm", "property": "optical response and colour of a metal", "method": {"name": "r²SCAN", "program": "dft", "known_error": "In our tests on 21 metals, its reflectance near 633 nm missed the measured one by 4 percentage points in the median, but by 19 to 28 in copper, TiN and AuAl₂, and in an earlier test by 38 in VN."}, "notes": ["The spectrum is that of independent particles, without local fields or spin–orbit coupling. The free electrons' damping isn't calculated, but taken as 0.1 eV. The transitions between bands are smeared by 0.1 eV, and their lifetimes, which would smooth peaks and dips, are left out.", "A reflectance is a flat surface's at normal incidence, and the colour is that of its mirror reflection in daylight. They and ε are means over polarisations. The film is free-standing and has that mean ε, and the sunlight is AM1.5G. The sphere is far smaller than the wavelength, and a value for a range is a mean over photon energy.", "r²SCAN puts the filled d bands of Cu and Au too high, so any transitions from them begin too low, in a true metal by some tenths of an eV.", "The lowest plasmon is taken as the first energy at which ε₁ rises through zero with an ε₂ under 2, or under 5 if that zero is sharp."], "values": {"unscreened_plasma_energy_of_free_electrons_eV": 7.15, "least_unscreened_plasma_energy_over_polarisations_eV": 6.99, "polarisation_of_plasmon_and_onset": "none, as they are those of the mean ε", "lowest_plasmon_eV": null, "interband_onset_eV": null, "reflectance_percent": {"450 nm": 58, "550 nm": 67, "633 nm": 73, "650 nm": 74}, "permittivity_at_633_nm": {"ε1": -14, "ε2": 12}, "interband_ε2": {"0.5 eV": 105, "0.75 eV": 50, "1 eV": 27, "1.25 eV": 19, "1.5 eV": 15, "2 eV": 11, "3 eV": 8.6, "5 eV": 5.2}, "plasmonic_quality_−ε1/ε2_at_633_nm": 1.1, "colour_CIELAB": {"L*": 86, "a*": 1, "b*": 8, "C*": 8}, "sunlight_absorbed_by_an_opaque_piece_percent": 23, "daylight_through_a_10_nm_film_percent": 32, "width_of_hyperbolic_range_eV": 0.0, "absorption_of_a_small_sphere_in_water_um2_per_um3": {"400 to 700 nm": 22, "700 to 1350 nm": 2.4}, "mean_interband_ε2_from_800_to_2500_nm": 36}, "structure": {"cell": {"a": 2.904, "c": 18.119}, "sites": [["Cu", "2g", 0, 0, 0.0951], ["Cu", "2g", 0, 0, 0.2851], ["Au", "1c", 0.5, 0.5, 0], ["Au", "2h", 0.5, 0.5, 0.1901], ["Au", "2h", 0.5, 0.5, 0.3805], ["Ge", "1b", 0, 0, 0.5]], "relaxed_in": "r²SCAN", "starting_structure": "a calculated one from the Alexandria database"}, "ground_state": {"method": "r²SCAN", "program": "dft", "energy_above_hull_meV_per_atom": 63, "magnetic_order": "none"}, "notes_on_the_results": {"notes": ["The free electrons' plasma energy is 7.15 eV (7.2 across c and 7.0 along c). The mean ε₁ first rises through zero at 8.86 eV, but with an ε₂ of 2.7 that is too damped to count as a plasmon. With such a loss a zero counts only if its width is under a fifth of its energy, and this one's width is more than that energy. The mean ε has no plasmon up to 22 eV.", "The mean ε₂ of the transitions between bands is already over 1 at 0.3 eV, the lowest energy that is looked at, so no onset is given.", "At 633 nm, depending on the polarisation, it reflects 74% across c and 69% along c, a contrast of 5 points.", "The absorption of a small sphere of it in water has no strong, clear peak between 0.5 and 5 eV, but rises to 91 μm² per μm³ by 5 eV. The sphere's plasmon needs ε₁ near −3.5 and a small ε₂."]}, "run_times": {"this_property": ["r²SCAN single point with independent-particle optics (10 atoms, 484 k-points, 242-point k-mesh for the optics, 143 bands, k·p interpolation between the k-points): 2.1 min on 4 vCPUs (AMD EPYC)."]}}